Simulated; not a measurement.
{"formula": "SrYCuSe3", "space_group": "Cmcm", "property": "Seebeck coefficient against doping and temperature", "of": {"carriers": "holes"}, "method": {"name": "Boltzmann equation at a constant relaxation time, on r²SCAN's bands with spin–orbit coupling", "program": "The DFT code and BoltzTraP2 26.3.1", "known_error": "In our only tests with gaps over 1 eV in r²SCAN, on three oxides and TiCoSb, whose gaps reach 2.2 eV, it fell short of all 14 measured coefficients, typically by a third. Our checks add no k-points between the lines that a note describes, so a value can occasionally be off by several times what they show, above all where many bands cross near an edge, as in a supercell."}, "notes": ["Each mass is that of one parabolic band with as many holes and the same conductivity or Seebeck coefficient.", "The values without an axis are for grains of all orientations side by side.", "While one sign of carrier conducts, the coefficient depends on how the relaxation time changes with energy, and not on its length. The second set of values has scattering in proportion to the density of states, which in doped crystals missed measurements by more, nearly always falling short, and sometimes had the wrong sign.", "Doping only moves the Fermi level in the static crystal's bands, which is crude at 10²¹ per cm³. Phonon drag and polarons are left out, and whether the crystal can be so doped or so heated isn't calculated.", "The remaining notes are on the crystal's structure and ground state.", "r²SCAN puts Cu's and Ag's filled d levels too high, so such a compound's gap is typically 0.6 to 1.1 eV too narrow, and can close."], "structure": {"cell": {"a": 4.088, "b": 13.546, "c": 10.622}, "sites": [["Sr", "4c", 0, 0.2487, 0.25], ["Y", "4a", 0, 0, 0], ["Cu", "4c", 0, 0.5284, 0.25], ["Se", "4c", 0, 0.9222, 0.25], ["Se", "8f", 0, 0.3616, 0.5677]], "relaxed_in": "r²SCAN", "starting_structure": "a calculated one, made by putting other elements into a structure from the Materials Project or the Crystallography Open Database and relaxing it with the learned potential PET-OMat"}, "values": {"net_doping_per_cm3": [1e+18, 1e+19, 1e+20, 1e+21], "seebeck_coefficient_microvolt_per_K": {"300 K": [476, 286, 139, 50], "600 K": [612, 416, 234, 96], "900 K": [683, 488, 296, 133]}, "seebeck_coefficient_with_scattering_by_density_of_states_microvolt_per_K": {"300 K": [390, 200, 61, 10], "600 K": [509, 313, 138, 30], "900 K": [577, 386, 198, 55]}, "seebeck_coefficient_by_axis_microvolt_per_K": {"a": {"300 K": [465, 274, 132, 55], "600 K": [608, 412, 233, 104], "900 K": [685, 491, 300, 140]}, "b": {"300 K": [496, 304, 144, 47], "600 K": [616, 419, 232, 101], "900 K": [685, 491, 299, 141]}, "c": {"300 K": [484, 294, 146, 44], "600 K": [616, 420, 235, 84], "900 K": [679, 483, 290, 118]}}, "conductivity_over_relaxation_time_1e18_per_ohm_m_s": {"300 K": [0.033, 0.32, 2.8, 20], "600 K": [0.026, 0.26, 2.4, 19], "900 K": [0.021, 0.21, 2.1, 17]}, "conductivity_over_relaxation_time_by_axis_1e18_per_ohm_m_s": {"a": {"300 K": [0.051, 0.48, 3.8, 28], "600 K": [0.037, 0.36, 3.4, 27], "900 K": [0.03, 0.3, 2.9, 24]}, "b": {"300 K": [0.016, 0.15, 1.5, 9.5], "600 K": [0.013, 0.13, 1.3, 9.3], "900 K": [0.011, 0.11, 1.1, 8.6]}, "c": {"300 K": [0.034, 0.33, 3.0, 23], "600 K": [0.028, 0.28, 2.7, 20], "900 K": [0.023, 0.23, 2.2, 17]}}, "undoped_seebeck_coefficient_microvolt_per_K": {"600 K": -299, "900 K": -266}, "undoped_seebeck_coefficient_with_scattering_by_density_of_states_microvolt_per_K": {"600 K": -637, "900 K": -550}, "undoped_seebeck_coefficient_by_axis_microvolt_per_K": {"a": {"600 K": -431, "900 K": -365}, "b": {"600 K": -459, "900 K": -363}, "c": {"600 K": 114, "900 K": 43}}, "undoped_conductivity_over_relaxation_time_1e18_per_ohm_m_s": {"600 K": 1.3e-05, "900 K": 0.0017}, "undoped_conductivity_over_relaxation_time_by_axis_1e18_per_ohm_m_s": {"a": {"600 K": 2.1e-05, "900 K": 0.0029}, "b": {"600 K": 8e-06, "900 K": 0.0011}, "c": {"600 K": 1e-05, "900 K": 0.0013}}, "undoped_carriers_of_each_sign_per_cm3": {"600 K": 190000000000000.0, "900 K": 2.7e+16}, "fermi_level_below_the_valence_band_top_eV": {"300 K": [-0.07, -0.01, 0.07, 0.24], "600 K": [-0.22, -0.1, 0.03, 0.22], "900 K": [-0.41, -0.23, -0.04, 0.19]}, "conductivity_mass_in_electron_masses": {"300 K": [0.85, 0.88, 1.0, 1.4], "600 K": [1.1, 1.1, 1.2, 1.5], "900 K": [1.3, 1.3, 1.4, 1.7]}, "seebeck_mass_in_electron_masses": {"300 K": [0.88, 0.91, 1.2, 1.7], "600 K": [1.3, 1.3, 1.4, 1.7], "900 K": [1.5, 1.5, 1.5, 1.7]}, "highest_power_factor_over_relaxation_time_1e10_W_per_m_K2_s": {"300 K": 6.2, "600 K": 18, "900 K": 30}, "doping_at_that_power_factor_per_cm3": {"300 K": 3e+20, "600 K": 5e+20, "900 K": 8e+20}, "seebeck_coefficient_at_that_power_factor_microvolt_per_K": {"300 K": 92, "600 K": 127, "900 K": 149}, "with_a_coefficient_of_at_least_100_microvolt_per_K": {"highest_power_factor_over_relaxation_time_1e10_W_per_m_K2_s": {"300 K": 6.1}, "doping_at_that_power_factor_per_cm3": {"300 K": 2e+20}, "seebeck_coefficient_at_that_power_factor_microvolt_per_K": {"300 K": 102}}, "gap_of_these_bands_eV": 1.31}, "ground_state": {"method": "r²SCAN", "program": "dft", "energy_above_hull_meV_per_atom": 0, "magnetic_order": "none"}, "notes_on_the_results": {"notes": ["The bands have a gap of 1.31 eV, against a gap of 1.37 eV without spin–orbit coupling.", "Within 0.3 eV of their top, the valence bands have maxima at Γ (one valley), at Γ (one valley, 0.07 eV lower) and at Γ (one valley, 0.28 eV lower).", "The sums count the calculated bands' states within 1.2 eV of the band edges, with BoltzTraP2's limit on the Fermi function's argument (fd._FD_XMAX) set to 60. For the second set, our script finds the mean squared velocity at each energy in bins of 0.005 meV, on up to eight randomly shifted k-meshes.", "BoltzTraP2 interpolated the bands from 373 k-points that symmetry leaves distinct, and misses further points near the edges by about 1 meV. The crystal's lattice planes lie up to 10.6 Å apart, so each k-point near a band edge was put on a line of 12 across the zone, at right angles to those planes. As a check, the sums were repeated with lines of half as many, and with a Fourier series that is smoother from one line to the next, each time with other random shifts. That changes the given tables of Seebeck coefficients and conductivities by 3% or less, with a coefficient's size taken as at least 86 μV/K and at most 500.", "The undoped values hang on the gap, and the coefficient above all on the assumption that electrons and holes have the same relaxation time. At 600 and 900 K they hold only for a perfect crystal, since a real one's defects can outnumber so few carriers. At 300 K so few carriers cross the gap that they aren't given.", "The highest power factor is sought among the dopings of 10¹⁷ to 10²¹ per cm³ that give the coefficient the carriers' own sign, and leave the Fermi level within 0.5 eV of the gap. At 300 K its coefficient is under 100 μV/K in size, so the carriers' own conduction of heat would leave a poor thermoelectric."]}, "run_times": {"this_property": ["r²SCAN+SOC single point with band energies, 3 runs (12 atoms, 48 k-points): from 25 s (bands at 34 k-points) to 45 s (bands at 78 k-points) on 16 vCPUs (AMD EPYC), summing to 1.8 min.", "r²SCAN+SOC single point with band energies (12 atoms, 48 k-points, bands at 214 k-points): 2.0 min on 16 vCPUs (Intel Xeon).", "BoltzTraP2, band interpolation and Boltzmann transport, 3 runs (12 atoms, 9 bands): from 6 s to 9 s (both of those: 373 irreducible k-points) on 4 vCPUs (AMD EPYC), summing to 22 s.", "BoltzTraP2, band interpolation and search for valleys (12 atoms, 9 bands, 165 irreducible k-points): 2 s on 4 vCPUs (Intel Xeon).", "Together these used 63 vCPU-minutes."]}}